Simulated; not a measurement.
{"formula": "Hf2Ge", "space_group": "I4/mcm", "property": "surface energy and work function", "of": {"face": "(1 0 0)", "termination": "Hf, with Ge at 1.03 Å beneath it as cut"}, "method": {"name": "r²SCAN on a slab", "program": "dft", "known_error": "In our r²SCAN tests, work functions were 0.2 eV too low on average and up to 0.7 (37 faces of 16 crystals), and five elements' mean surface energies within 21% of measurement; compounds' are untested."}, "notes": ["The surface stress is rough: in our test on one face of a metal, it went from 0.8 to 1.9 N/m with the mesh and the thickness.", "The cut breaks 34.4 Hf–Hf (3.18 to 3.53 Å) and 22.9 Hf–Ge (2.83 Å) bonds per nm², for the two new faces together.", "The slab is bare and stoichiometric. A learned potential (PET-OMat) chose its cut and starting positions, from which r²SCAN relaxed it. A reconstruction may have been missed, and no other thickness was tried.", "The values leave out spin–orbit coupling."], "caution": "The crystal's structure or ground state is in some doubt; see the notes after the results.", "structure": {"cell": {"a": 6.606, "c": 5.278}, "sites": [["Hf", "8h", 0.1552, 0.6552, 0], ["Ge", "4a", 0, 0, 0.25]], "relaxed_in": "r²SCAN", "starting_structure": "a calculated one from the Materials Project", "slab": {"atoms": 30, "thickness_A": 16.5, "surface_cell": {"a": 5.28, "b": 6.61, "gamma": 90.0}}}, "values": {"surface_energy_J_per_m2": 2.58, "work_function_eV": 3.01, "tensile_surface_stress_averaged_over_directions_N_per_m": 0.4, "outer_atoms_move_out_from_slab_middle_A": {"Hf": -0.19}}, "ground_state": {"method": "r²SCAN", "program": "dft", "energy_above_hull_meV_per_atom": 0, "magnetic_order": "none"}, "notes_on_the_results": {"notes": ["The remaining notes are on the crystal's structure and ground state.", "Learned potentials relaxed some other structures of this formula and put them higher, and DFT didn't calculate them, so one may still be lower."]}, "run_times": {"this_property": ["The learned potential PET-OMat, first guess at the structure, which DFT may not use (6 atoms): 9 s on 4 vCPUs (AMD EPYC).", "The learned potential PET-OMat, screening and relaxations of candidate slabs, 4 runs (at most 112 atoms): from 23 s (1 face) to 2.3 min (13 faces) on 16 vCPUs, summing to 4.1 min.", "r²SCAN relaxation in a fixed cell, 3 runs (cell with vacuum): from 2.4 min (24 atoms, 49 k-points, 4 steps) to 7.5 min (30 atoms, 42 k-points, 5 steps) on 16 vCPUs, summing to 14 min.", "r²SCAN single point, 3 runs (cell with vacuum): from 56 s (18 atoms, 121 k-points) to 89 s (30 atoms, 99 k-points) on 16 vCPUs (AMD EPYC), summing to 3.7 min.", "r²SCAN single point, 3 runs (6 atoms): from 48 s (1,694 k-points) to 1.9 min (1,980 k-points) on 4 vCPUs (AMD EPYC), summing to 3.5 min.", "Together these used 6.1 vCPU-hours.", "These runs were for 3 cuts of its faces together."]}}